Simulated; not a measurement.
{"formula": "BaLaInSe4", "space_group": "P2_1/m", "property": "relaxed structure and formation energy", "method": {"name": "r²SCAN+rVV10", "program": "dft"}, "notes": ["A learned potential took the relaxation's first steps, and DFT finished it. No distortion of lower symmetry was looked for, except any that an order of spins or orbitals brings, so the crystal may be unstable against one.", "The hull is built from a list of measured and predicted phases of these elements, in the same method. Most of those were relaxed by a learned potential and then loosely by DFT, which in a few left the potential's cell as it was.", "A label such as Se1 counts that element's sites, in the structure's order.", "The formation energy is relative to bcc Ba, double hcp La, fcc In and trigonal Se.", "Our list of phases has no other structure of this formula, so none was compared.", "The gap in r²SCAN+rVV10 is typically 20 to 30% too narrow, by our tests."], "structure": {"cell": {"a": 7.124, "b": 7.114, "c": 8.826, "beta": 107.48}, "sites": [["Ba", "2e", 0.2402, 0.25, 0.0565], ["La", "2e", 0.2284, 0.25, 0.5579], ["In", "2e", 0.7659, 0.25, 0.6812], ["Se", "2e", 0.5466, 0.25, 0.3958], ["Se", "2e", 0.5667, 0.25, 0.8752], ["Se", "4f", 0.0199, 0.5171, 0.7317]], "relaxed_in": "r²SCAN+rVV10", "before_relaxation": {"source": "a calculated one from the Alexandria database", "space_group": "P2_1/m", "cell": {"a": 7.219, "b": 7.235, "c": 8.926, "beta": 107.18}, "sites": [["Ba", "2e", 0.2403, 0.25, 0.0564], ["La", "2e", 0.2263, 0.25, 0.5571], ["In", "2e", 0.7631, 0.25, 0.678], ["Se", "2e", 0.5394, 0.25, 0.3957], ["Se", "2e", 0.5595, 0.25, 0.8694], ["Se", "4f", 0.0169, 0.5162, 0.729]]}}, "values": {"formation_energy_eV_per_atom": -1.748, "energy_above_hull_meV_per_atom": 76, "cohesive_energy_eV_per_atom": 4.59, "band_gap_eV": 1.56, "gap_is_direct": false, "least_direct_gap_eV": 1.8, "density_g_per_cm3": 5.5, "volume_Å3_per_atom": 30.48, "magnetic_order": "none", "dimensions_of_bonding": 3, "is_polar": false, "nearest_neighbours_Å": {"In–Se": 2.53, "La–Se": 3.02, "Ba–Se": 3.13}, "neighbours": {"Ba": "8 Se at 3.13 to 3.80 Å", "La": "8 Se (6 at 3.02 to 3.11 and 2 at 3.87 Å) and 2 In at 3.65 and 3.77 Å [1 more Se at 4.63 Å]", "In": "4 Se (2 at 2.53 and 2 at 2.57 Å) [InSe₄ tetrahedron, angles 95 to 113°]", "Se1": "1 In at 2.53 Å, 3 La (1 at 3.02 and 2 at 3.87 Å) and 1 Ba at 3.13 Å", "Se2": "1 In at 2.53 Å, 1 La at 3.10 Å and 3 Ba (1 at 3.20 and 2 at 3.80 Å)", "Se3": "1 In at 2.57 Å, 2 La at 3.09 and 3.11 Å and 2 Ba at 3.40 and 3.43 Å"}, "shortest_distances_of_other_pairs_Å": {"Ba–In": 3.96}, "lowest_mixture_of_other_formulas": [{"formula": "BaLa2In2Se7", "space_group": "Pbam", "share_of_atoms": 0.686, "formation_energy_eV_per_atom": -1.724, "structure_is_from": "OQMD"}, {"formula": "Ba3LaInSe6", "space_group": "R-3c", "share_of_atoms": 0.314, "formation_energy_eV_per_atom": -2.041, "structure_is_by_analogy": true}], "energy_above_that_mixture_meV_per_atom": 76}, "notes_on_the_results": {"notes": ["Through its 8 Se, Ba shares faces with 2 La, edges with 4 Ba, 2 La and 3 In, and corners with 2 Ba, 4 La and 2 In. Through its 8 Se, La shares faces with 2 Ba, edges with 2 Ba, 4 La and 4 In, and corners with 4 Ba and 2 La. Through its 4 Se, In shares edges with 3 Ba and 4 La, and corners with 2 Ba.", "No moments survive from a start with parallel spins.", "The band gap is indirect, from Γ to the zone-boundary point k = (0.5, 0, 0). The least direct gap lies at a point near k = (0.43, 0, 0). Here k is in the reciprocal axes of the conventional cell."], "on_the_method": {"known_error": "On compounds with a large volume per atom in our tests, it missed measured formation enthalpies by 0.06 eV per atom and volumes by 1.7% on average. Its competing phases and elements may have used any of our builds. Put on one zero, their energies agreed within 0.13 meV per atom in nine of ten, but about one magnetic run in fifty ended in another state."}}, "run_times": {"relaxation_and_ground_state": ["The learned potential PET-MAD, first guess at the structure, which DFT may not use (14 atoms): 13 s on 4 vCPUs (AMD EPYC).", "r²SCAN+rVV10 single point (14 atoms, 24 k-points, spin-polarised): 26 s on 4 vCPUs (AMD EPYC).", "r²SCAN+rVV10 single point (14 atoms, 96 k-points): 8 s on 16 vCPUs (AMD EPYC).", "r²SCAN+rVV10 relaxation (14 atoms, 24 k-points, 6 steps): 18 s on 16 vCPUs (AMD EPYC).", "r²SCAN+rVV10 single point with band energies, 3 runs (14 atoms, 24 k-points): from 8 s (bands at 20 k-points) to 17 s (bands at 74 k-points) on 16 vCPUs (AMD EPYC), summing to 36 s.", "Together these used 19 vCPU-minutes."]}}